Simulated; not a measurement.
{"formula": "Ba2MgSi2O7", "space_group": "C2/c", "property": "Bader charges", "method": {"name": "r²SCAN, with Bader's analysis of the density", "program": "our DFT code", "known_error": "In our tests on over 100 crystals, our DFT code's and VASP's mean charges of an element differed by 0.01 e in the median, and by about 0.3 e at most, in perchlorates, where our DFT code's match a calculation with all the electrons."}, "notes": ["Sites are numbered by element in the order of the structure's list, and are given only where an element's atoms differ by 0.05 e or more.", "A Bader charge is not an oxidation state: in a salt it's usually smaller, and in an alloy it also counts how the atoms share the space.", "Our own script averages the atoms' charges, and gives any maximum of the density on a bond between two like atoms of a non-metal or metalloid to those atoms.", "The remaining notes are on the crystal's structure and ground state.", "The gap in r²SCAN is typically 20 to 30% too narrow, by our tests."], "structure": {"cell": {"a": 8.429, "b": 10.739, "c": 8.463, "beta": 110.77}, "sites": [["Ba", "8f", 0.2264, 0.0437, 0.4742], ["Mg", "4e", 0, 0.7417, 0.25], ["Si", "8f", 0.1145, 0.2835, 0.1367], ["O", "4e", 0, 0.3343, 0.25], ["O", "8f", 0.0291, 0.3523, 0.9551], ["O", "8f", 0.1105, 0.1337, 0.132], ["O", "8f", 0.1983, 0.1567, 0.7673]], "relaxed_in": "r²SCAN", "starting_structure": "a calculated one from the Materials Project"}, "values": {"mean_charges_e": {"Ba": 1.65, "Mg": 1.75, "Si": 3.3, "O": -1.66}, "charges_of_unlike_sites_e": {"O1": -1.71, "O2": -1.67, "O3": -1.63, "O4": -1.67}, "mean_basin_volumes_Å3": {"Ba": 24.8, "Mg": 5.1, "Si": 2.8, "O": 17.0}}, "ground_state": {"method": "r²SCAN", "program": "our DFT code", "energy_above_hull_meV_per_atom": 0, "magnetic_order": "none"}, "run_times": {"this_property": ["Our DFT code, r²SCAN single point with Bader charges (24 atoms, 120 k-points): 11 s on 16 vCPUs (AMD EPYC)."]}}